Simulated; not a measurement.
{"title": "On bare bixbyite In₂O₃(111), ZrCl₄ converts the oxide: one In atom leaves with Cl ligands, and the rest of the reagent stays", "sort": "conversion", "process": "A model of a step in thermal atomic layer etching. Materials and reagents are varied systematically, so this pair needn't be a known or workable etch.", "surface": "bare bixbyite In₂O₃(111). The reacting atom is one of the top In atoms, chosen for its low coordination. It starts with 5 O as neighbours.", "notation": "Each energy is that of its equation's right side less the left, so it's negative where energy is released. What isn't in square brackets is a gas.", "series": [{"series": "On oxides, ZrCl₄ converts the oxide: a metal atom leaves with Cl ligands, and the rest of the reagent stays", "what_changes": "the surface", "here": "bare bixbyite In₂O₃(111)"}, {"series": "On the (111) face of a bixbyite oxide, ZrCl₄ converts the oxide: a metal atom leaves with Cl ligands, and the rest of the reagent stays", "what_changes": "the compound", "here": "In₂O₃"}, {"series": "On bare bixbyite In₂O₃(111), a reagent converts the oxide: one In atom leaves with Cl ligands, and the rest of the reagent stays", "what_changes": "the reagent", "here": "ZrCl₄"}, {"series": "On bare bixbyite In₂O₃(111), MCl₄ converts the oxide: one In atom leaves with Cl ligands, and the rest of the reagent stays", "what_changes": "the central atom M", "here": "Zr"}], "method": {"slab": "The slab was cut from the bulk crystal, with 3 trilayers, of which the lowest is held. Its back is bare and relaxed. For this record DFT relaxed all but the 40 held atoms of the slab's 120 (In₄₈O₇₂), in a periodic cell of 14.32 by 14.32 Å at 120° (1.78 nm²) that is 27.5 Å high.", "dft": "Plane-wave PAW DFT in our DFT code, with a cutoff of 570 eV (around which the plane waves fade out), the Γ point alone, Gaussian smearing of 0.02 eV and a dipole correction. Each gas is one molecule in a box, at the same cutoff. Structures were converged on r²SCAN+rVV10's own forces, to 0.03 eV/Å unless a doubt says otherwise, by our optimiser, in which a learned potential only chooses the next point. Each energy is then a single point with a search for lower electronic states, magnetic ones included. The values in HSE06-D3(BJ), rev-vdW-DF2, RPBE and ωB97M-V are such single points on r²SCAN+rVV10's structures, and not those methods' own minima or saddles. RPBE has no dispersion term, so can put a state that dispersion binds, as it does a large adsorbed molecule, far too high.", "search": "Each changed surface was searched with the potential PET-MAD-S 1.6, learned from r²SCAN without spin, with D3(BJ) added, in 432 relaxations from random starts, short hot dynamics, ligands placed anew and hops of anions. Only forms in which every ligand is whole and bonded to some metal atom or the new centre, and no other metal atom has moved by over 1.6 Å, were counted. Those counts include a deeper search, from new starts and with more moves of anions, for the surface with 1 Zr in place of its In atom, and 1 Cl adsorbed. Molecules' shapes and spins were searched with the learned potential OrbMol-v2. DFT relaxed the lowest one or few of each, and its own lowest is given. A lower form may exist."}, "known_errors": ["This sort of step hasn't been checked against measurements on surfaces.", "A search with twice the effort and another seed led DFT to a form of one of the changed surfaces over 0.1 eV lower in 11 of 46 repeated cases (by up to 1.33 eV). Those repeats were made without any deeper search. On halides, slabs with 1.5 to 2.1 times the atoms changed 12 cases' energies by 0.076 eV on average (2.1% of their mean size), and by at most 0.22. VASP, on the same structures and where it found the same total moments, changed 26 cases' energies by 0.035 eV on average (1.3% of their mean size), and by at most 0.18. A finer k-mesh changed 24 cases' energies by 0.007 eV on average (0.2% of their mean size), and by at most 0.08.", "With two or more ligands on the atom, one search alone can miss a far lower form. ", "Molecules and crystals passed our check of the changes between like cases, against measured or tabulated enthalpies, which include the vibrations that these energies lack. r²SCAN+rVV10's mean errors, with their shares of the enthalpies' mean size, were 0.17 eV (5%) for 19 sublimations of halides, 0.10 eV (9%) for 13 gaseous dimers and adducts, 0.31 eV (33%) for 9 gas reactions that each exchange two to four F for Cl (half of it from InF₃ alone) and 0.33 eV (35%) for 4 reactions that form gaseous acetylacetonates. In the first two groups its values mostly lie above the enthalpies. On r²SCAN+rVV10's structures the four shares were 4, 8, 50 and 52% in HSE06-D3(BJ); 11, 10, 39 and 46% in rev-vdW-DF2; 43, 42, 41 and 53% in RPBE; 4, 5, 35 and 24% in ωB97M-V.", "Energies are electronic ones, extrapolated to no smearing, with no zero-point, thermal or entropy terms and no spin–orbit coupling. They hold for this slab and coverage, and the slab's size wasn't varied for this case.", "These are differences between minima. No barrier was calculated, nor any decomposition of the ligands, and each gas is the one written molecule, though some would condense or form larger ones.", "A conversion counts from the free reagent and the bare surface, so it includes the binding of all that stays. The merely adsorbed reagent may lie far lower, so a negative value doesn't show that the oxide is etched."], "values": [{"quantity": "energy of the conversion", "definition": "[the starting surface] + ZrCl₄ → [the surface with 1 Zr in place of its In atom, and 1 Cl adsorbed] + InCl₃", "eV": {"r²SCAN+rVV10": -2.03, "HSE06-D3(BJ)": -2.31, "rev-vdW-DF2": -1.92, "RPBE": -1.64, "ωB97M-V": -2.39}, "agreement": "The 4 methods with dispersion agree on the sign, and span 0.47 eV, or 23% of r²SCAN+rVV10's value. RPBE, without dispersion, has the same sign as r²SCAN+rVV10."}], "states": {"about": "All of these are r²SCAN+rVV10's, unless a key names another method. An atom's number is its place in the cell, and a bonded neighbour is any atom within about 1.3 times the sum of the covalent radii. A slab's gap and edges are those of the whole thin slab at its k-points, surface states and underside included, so they aren't the material's own. Where a molecule has no bound empty level, its LUMO is a state of its box. The dipole is the whole cell's, and is positive where its positive end is on top. Numbers differ from state to state. Positions are those of the reacting atom, its ligands and their bonded neighbours, or of the atoms around a vacancy, with the vacuum along +z.", "each": [{"state": "the starting surface", "formula": "In₄₈O₇₂", "bonded_neighbours_Å": {"In107": "O116 2.10, O78 2.13, O109 2.13, O110 2.15, O89 2.30"}, "bonds_that_tie_it_to_the_surface_Å": {"In107": [2.1, 2.13, 2.13, 2.15, 2.3]}, "bader_charges_e": {"In107": 1.91}, "gap_eV": {"r²SCAN+rVV10": 1.42, "HSE06-D3(BJ)": 2.39}, "band_edges_from_the_vacuum_eV": {"r²SCAN+rVV10": {"highest_filled": -6.51, "lowest_empty": -5.09}, "HSE06-D3(BJ)": {"highest_filled": -7.19, "lowest_empty": -4.8}}, "dipole_e_Å": 0.0, "positions_Å": "O78 5.51 3.12 10.99; O89 3.23 4.23 12.35; In107 5.17 3.21 13.09; O109 6.97 2.15 13.48; O110 5.53 5.29 13.48; O116 3.66 1.83 13.58"}, {"state": "ZrCl₄", "formula": "ZrCl₄", "bonded_neighbours_Å": {"Zr1": "Cl5 2.32, Cl2 2.32, Cl4 2.32, Cl3 2.32"}, "bader_charges_e": {"Zr1": 2.35, "Cl5": -0.59}}, {"state": "the surface with 1 Zr in place of its In atom, and 1 Cl adsorbed", "formula": "In₄₇ZrO₇₂Cl", "other_starts_relaxed_by_dft_lie_higher_by_eV": [0.1, 0.17, 0.29], "bonded_neighbours_Å": {"Zr120": "O115 2.00, O78 2.02, O109 2.06, O108 2.07, O89 2.25"}, "bonds_that_tie_it_to_the_surface_Å": {"Zr120": [2.0, 2.02, 2.06, 2.07, 2.25]}, "ligands'_bonds_to_metal_atoms_Å": ["Cl: Cl121–In102 2.61, Cl121–In105 2.72"], "bader_charges_e": {"Zr120": 2.61, "Cl121": -0.67}, "gap_eV": {"r²SCAN+rVV10": 1.42, "HSE06-D3(BJ)": 2.4}, "band_edges_from_the_vacuum_eV": {"r²SCAN+rVV10": {"highest_filled": -6.66, "lowest_empty": -5.24}, "HSE06-D3(BJ)": {"highest_filled": -7.36, "lowest_empty": -4.96}}, "dipole_e_Å": -0.23, "positions_Å": "O78 5.59 3.05 11.05; O89 3.33 4.10 12.18; In102 3.53 6.15 12.95; In105 1.80 2.84 13.12; O108 6.95 2.17 13.46; O109 5.52 5.18 13.43; O115 3.80 1.88 13.56; Zr120 5.21 3.19 13.03; Cl121 2.19 4.92 14.83"}, {"state": "InCl₃", "formula": "InCl₃", "bonded_neighbours_Å": {"In1": "Cl2 2.30, Cl3 2.30, Cl4 2.30"}, "bader_charges_e": {"In1": 1.62, "Cl2": -0.54, "Cl3": -0.54, "Cl4": -0.54}, "homo_lumo_gap_eV": {"r²SCAN+rVV10": 4.79, "HSE06-D3(BJ)": 5.73}, "positions_Å": "In1 7.91 8.01 7.95; Cl2 7.73 6.33 9.51; Cl3 6.33 9.67 7.86; Cl4 9.68 8.03 6.49"}]}, "run_times": ["r²SCAN+rVV10 relaxation in our DFT code, with the learned potential PET-MAD choosing the steps, 5 runs (120 to 121 atoms): 43 to 110 s each on 16 vCPUs (AMD EPYC, Intel Xeon).", "r²SCAN+rVV10 single point in our DFT code, with a search for lower electronic states, 5 runs (120 to 121 atoms): 70 to 249 s each on 16 vCPUs (AMD EPYC, Intel Xeon).", "search for low forms with the learned potential PET-MAD and D3(BJ), 3 runs (121 to 122 atoms): 1,078 to 2,738 s each on 16 vCPUs (AMD EPYC, Intel Xeon).", "search for low forms with the learned potential PET-MAD and D3(BJ), 2 runs (120 to 122 atoms): 1,525 to 2,192 s each on 32 vCPUs (AMD EPYC).", "rev-vdW-DF2 single point in our DFT code, with a search for lower electronic states, 2 runs (120 to 121 atoms): 56 to 77 s each on 16 vCPUs (AMD EPYC, Intel Xeon).", "RPBE single point in our DFT code, with a search for lower electronic states, 2 runs (120 to 121 atoms): 35 to 52 s each on 16 vCPUs (AMD EPYC).", "HSE06-D3(BJ) single point in our DFT code, with a search for lower electronic states (120 atoms): 15 s on one H100.", "ωB97M-V single point in our DFT code, with a search for lower electronic states (120 atoms): 31 s on one H200.", "search for a molecule's low forms with the learned potential OrbMol-v2, 2 runs (4 to 5 atoms): 11 to 12 s each on 8 vCPUs (AMD EPYC, Intel Xeon).", "r²SCAN+rVV10 relaxation of a molecule in our DFT code, with the learned potential OrbMol-v2 choosing the steps, 2 runs (4 to 5 atoms): 16 to 17 s each on 16 vCPUs (AMD EPYC).", "r²SCAN+rVV10 single point of a molecule in our DFT code, with a search for lower electronic states, 2 runs (4 to 5 atoms): 28 to 36 s each on 8 vCPUs (AMD EPYC).", "rev-vdW-DF2 single point of a molecule in our DFT code, with a search for lower electronic states, 2 runs (4 to 5 atoms): 20 to 21 s each on 8 vCPUs (AMD EPYC).", "RPBE single point of a molecule in our DFT code, with a search for lower electronic states, 2 runs (4 to 5 atoms): 10 s each on 8 vCPUs (AMD EPYC).", "HSE06-D3(BJ) single point of a molecule in our DFT code, with a search for lower electronic states (5 atoms): 12 s on one H200.", "ωB97M-V single point of a molecule in our DFT code, with a search for lower electronic states (5 atoms): 21 s on one H100.", "HSE06-D3(BJ) single point in our DFT code, with a search for lower electronic states (121 atoms): 963 s on 16 vCPUs (AMD EPYC).", "ωB97M-V single point in our DFT code, with a search for lower electronic states (121 atoms): 1,616 s on 16 vCPUs (Intel Xeon).", "HSE06-D3(BJ) single point of a molecule in our DFT code, with a search for lower electronic states (4 atoms): 27 s on 8 vCPUs (AMD EPYC).", "ωB97M-V single point of a molecule in our DFT code, with a search for lower electronic states (4 atoms): 55 s on 8 vCPUs (AMD EPYC)."]}